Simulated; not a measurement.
{"formula": "Li3YSc2Se6", "space_group": "C2/m", "property": "orbital make-up of the electronic states", "method": {"name": "r²SCAN, with Löwdin's projections of the states", "program": "our DFT code", "known_error": "In our tests on 61 crystals, our DFT code and VASP agreed within 0.05 eV on a centre and 1 point on a share nine times in ten, but another choice of orbitals often changes a share by 10 to 60% of itself, and typically moves a centre by 0.1 eV, or by 0.3 for an early metal's d and 0.7 for a metal's p."}, "notes": ["Our DFT code projects the states on free atoms' orbitals, made orthogonal by Löwdin's method, and our own script averages over energy, so counts and shares are approximate.", "A shell's centre is the mean energy of the middle 80% of its filled states, over all its element's atoms, and its marks are the means around their 10% and 90% points. Its count includes its share of the bonds, so a formally empty shell has one too.", "Energies are from the valence-band top, and states are counted down to −17 eV. A shell may have gaps between its marks, so its centre is a mean and needn't be a level. Weight in a distant band can pull a mark far out, and the centre too.", "The shares of the highest filled and the lowest empty state are means over any states that are degenerate with them. Those within 0.3 eV can differ, since a flatter band nearby can outweigh that state.", "The rest of the states lies in shells that aren't named, such as most elements' outer s, or in no orbital, as between the atoms. Most metals' empty p shells aren't projected on, so their neighbours' counts and shares take in part of that weight.", "The d shells of Y and Sc are wide enough to take in part of the neighbours' states, so their weight in the filled states can be too high.", "These states are calculated without spin–orbit coupling, which would split Se 4p.", "The remaining notes are on the crystal's structure and ground state.", "The gap in r²SCAN is typically 20 to 30% too narrow, by our tests."], "structure": {"cell": {"a": 6.807, "b": 11.791, "c": 6.82, "beta": 109.44}, "sites": [["Li", "2a", 0, 0, 0], ["Li", "4g", 0, 0.3327, 0], ["Y", "2d", 0, 0.5, 0.5], ["Sc", "4h", 0, 0.1667, 0.5], ["Se", "4i", 0.236, 0, 0.7456], ["Se", "8j", 0.2457, 0.173, 0.2561]], "relaxed_in": "r²SCAN", "starting_structure": "a calculated one from the Alexandria database"}, "values": {"filled_shells": {"Y 4d": {"electrons_per_atom": 1.8, "centre_eV": null, "lower_mark_eV": null, "upper_mark_eV": -1.2}, "Sc 3d": {"electrons_per_atom": 1.6, "centre_eV": null, "lower_mark_eV": null, "upper_mark_eV": -1.2}, "Se 4p": {"electrons_per_atom": 4.9, "centre_eV": -2.05, "lower_mark_eV": -3.5, "upper_mark_eV": -0.8}}, "shares_within_0.3_eV_of_the_valence_band_top_percent": {"Se 4p": 96, "Sc 3d": 2, "Y 4d": 1, "the rest": 2}, "shares_within_0.3_eV_of_the_conduction_band_bottom_percent": {"Sc 3d": 65, "Y 4d": 20, "Se 4p": 8, "the rest": 7}, "shares_of_the_highest_filled_state_percent": {"Se 4p": 99, "the rest": 1}, "shares_of_the_lowest_empty_state_percent": {"Sc 3d": 65, "Y 4d": 21, "Se 4p": 6, "the rest": 8}}, "ground_state": {"method": "r²SCAN", "program": "our DFT code", "energy_above_hull_meV_per_atom": 6, "magnetic_order": "none"}, "notes_on_the_results": {"notes": ["Part of Y 4d lies far down, among the s bands, which pull its lower mark down to −11.4 eV, and can pull its centre too, which comes out at −3.20 eV, so neither is given as a value.", "Part of Sc 3d lies far down, among the s bands, which pull its lower mark down to −7.9 eV, and can pull its centre too, which comes out at −2.25 eV, so neither is given as a value."]}, "run_times": {"this_property": ["Our DFT code, r²SCAN single point with density of states (12 atoms, 100 k-points, 900-point k-mesh for the density of states): 49 s on 16 vCPUs (Intel Xeon)."]}}